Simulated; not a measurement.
{"formula": "Ba2BiAs2", "space_group": "Cmmm", "property": "Bader charges", "method": {"name": "r²SCAN+rVV10, with Bader's analysis of the density", "program": "our DFT code", "known_error": "In our tests on over 100 crystals, our DFT code's and VASP's mean charges of an element differed by 0.01 e in the median, and by about 0.3 e at most, in perchlorates, where our DFT code's match a calculation with all the electrons."}, "notes": ["A Bader charge is not an oxidation state: in a salt it's usually smaller, and in an alloy it also counts how the atoms share the space.", "Our own script averages the atoms' charges, and gives any maximum of the density on a bond between two like atoms of a non-metal or metalloid to those atoms.", "Electrons between the atoms, as in an electride, count as an atom's unless the density has a maximum there.", "The values leave out spin–orbit coupling."], "caution": "The crystal's structure or ground state is in some doubt; see the notes after the results.", "values": {"mean_charges_e": {"Ba": 1.27, "Bi": -0.82, "As": -0.85}, "mean_basin_volumes_Å3": {"Ba": 28.2, "Bi": 44.9, "As": 29.1}}, "structure": {"cell": {"a": 4.724, "b": 14.664, "c": 4.604}, "sites": [["Ba", "4i", 0, 0.1285, 0], ["Bi", "2c", 0.5, 0, 0.5], ["As", "4j", 0, 0.2904, 0.5]], "relaxed_in": "r²SCAN+rVV10", "starting_structure": "a calculated one from the Alexandria database"}, "ground_state": {"method": "r²SCAN+rVV10", "program": "our DFT code", "energy_above_hull_meV_per_atom": 57, "magnetic_order": "none"}, "notes_on_the_results": {"notes": ["The remaining notes are on the crystal's structure and ground state.", "Another structure of this formula, one built by analogy with a form of Ba₂BiSb₂, in space group Immm, lies 30 meV per atom below the crystal.", "Spin–orbit coupling takes the ground state's density of states at the Fermi level from 0.35 to 0.24 per eV per atom."]}, "run_times": {"this_property": ["Our DFT code, r²SCAN+rVV10 single point with Bader charges (5 atoms, 576 k-points): 35 s on 4 vCPUs (Intel Xeon)."]}}